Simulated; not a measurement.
{"formula": "Sc6AlBi2", "space_group": "P-62m", "property": "Bader charges", "method": {"name": "r²SCAN, with Bader's analysis of the density", "program": "our DFT code", "known_error": "In our tests on over 100 crystals, our DFT code's and VASP's mean charges of an element differed by 0.01 e in the median, and by about 0.3 e at most, in perchlorates, where our DFT code's match a calculation with all the electrons."}, "notes": ["A Bader charge is not an oxidation state: in a salt it's usually smaller, and in an alloy it also counts how the atoms share the space.", "Our own script averages the atoms' charges, and gives any maximum of the density on a bond between two like atoms of a non-metal or metalloid to those atoms.", "Electrons between the atoms, as in an electride, count as an atom's unless the density has a maximum there.", "The values leave out spin–orbit coupling.", "The remaining notes are on the crystal's structure and ground state.", "r²SCAN can give a metal moments that are too large, or that the real one lacks, and can choose the wrong order."], "values": {"mean_charges_e": {"Sc": 1.21, "Al": -2.9, "Bi": -2.18}, "mean_basin_volumes_Å3": {"Sc": 15.3, "Al": 39.0, "Bi": 43.4}}, "structure": {"cell": {"a": 7.686, "c": 4.253}, "sites": [["Sc", "3f", 0.3996, 0, 0], ["Sc", "3g", 0.7621, 0, 0.5], ["Al", "1a", 0, 0, 0], ["Bi", "2d", "1/3", "2/3", 0.5]], "relaxed_in": "r²SCAN", "starting_structure": "a calculated one from the Alexandria database"}, "ground_state": {"method": "r²SCAN", "program": "our DFT code", "energy_above_hull_meV_per_atom": 16, "magnetic_order": "ferromagnetic"}, "run_times": {"this_property": ["Our DFT code, r²SCAN single point with Bader charges (9 atoms, 576 k-points, spin-polarised): 2.4 min on 4 vCPUs (AMD EPYC)."]}}